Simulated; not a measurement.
{"formula": "La12ZnAl3", "space_group": "P4/mmm", "property": "plasma frequency and Fermi velocity", "method": {"name": "r²SCAN", "program": "The DFT code and BoltzTraP2 26.3.1", "known_error": "In our tests on 28 metals, its plasma frequencies missed the measured ones by 13% in the median and were mostly too high, most of all in the magnets Fe and FeSn, at 1.7 and 2.6 times the measured."}, "notes": ["BoltzTraP2 interpolated the bands from 14440 irreducible k-points. The sums over the Fermi surface are at 300 K, without spin–orbit coupling. The plasma frequency is Drude's, unscreened. All electrons are taken to have one mean free path λ, which isn't calculated. Correlations that make electrons heavier are left out."], "values": {"plasma_frequency_eV": 3.46, "rms_fermi_velocity_1e5_m_per_s": 3.33, "resistivity_times_mean_free_path_1e-16_ohm_m2": 15.3, "lowest_plasma_frequency_eV": 3.3, "highest_plasma_frequency_eV": 3.54, "resistivity_times_mean_free_path_along_best_axis_1e-16_ohm_m2": 14.4, "resistivity_times_mean_free_path_along_worst_axis_1e-16_ohm_m2": 17.4}, "structure": {"cell": {"a": 4.988, "c": 19.835}, "sites": [["La", "1a", 0, 0, 0], ["La", "1b", 0, 0, 0.5], ["La", "2g", 0, 0, 0.2471], ["La", "4i", 0, 0.5, 0.1245], ["La", "4i", 0, 0.5, 0.3744], ["Zn", "1c", 0.5, 0.5, 0], ["Al", "1d", 0.5, 0.5, 0.5], ["Al", "2h", 0.5, 0.5, 0.248]], "relaxed_in": "r²SCAN", "starting_structure": "a calculated one from the Alexandria database"}, "ground_state": {"method": "r²SCAN", "program": "dft", "energy_above_hull_meV_per_atom": 53, "magnetic_order": "none"}, "notes_on_the_results": {"notes": ["The plasma frequency is 3.54 eV in the ab plane and 3.30 along c, with a root mean square of 3.46. On their own k-mesh, these sums have 1.28 states per eV and atom at the Fermi level.", "The resistivity times λ is 14.4 × 10⁻¹⁶ Ω m² in the ab plane and 17.4 along c, with a harmonic mean of 15.3."]}, "run_times": {"this_property": ["r²SCAN single point with band energies, 29 runs (16 atoms, 98 k-points): from 18 s (bands at 30 k-points) to 2.5 min (bands at 1,313 k-points) on 16 vCPUs (AMD EPYC), summing to 50 min.", "BoltzTraP2, band interpolation and Boltzmann transport, 6 runs (16 atoms): from 3 s (14 bands, 30 irreducible k-points) to 33 s (16 bands, 2,000 irreducible k-points) on 4 vCPUs (Intel Xeon), summing to 54 s.", "BoltzTraP2, band interpolation and Boltzmann transport, 2 runs (16 atoms, 16 bands): 3.7 min (5,292 irreducible k-points) and 25 min (14,440 irreducible k-points) on 32 vCPUs (AMD EPYC).", "Together these used 29 vCPU-hours."]}}